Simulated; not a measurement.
{"formula": "AgInS2", "space_group": "R3m", "property": "effective masses", "method": {"name": "r²SCAN without spin–orbit coupling or phonons, as the bare bands' conductivity masses, averaged over each edge's carriers at 300 K", "program": "The DFT code and BoltzTraP2 26.3.1", "known_error": "In our tests against HSE06 with spin–orbit coupling, r²SCAN's mean masses were 8% off for the electrons of 12 semiconductors and 13% off for the holes of nine, which were mostly too light."}, "notes": ["A carrier's mass is the harmonic mean over directions.", "The distance to the next band is the least at one k-point, among the states within 0.1 eV of the edge.", "Spin–orbit coupling on its heavy atoms can change the masses markedly.", "Coordinates of k are in the reciprocal axes of the conventional cell.", "The remaining notes are on the crystal's structure and ground state.", "r²SCAN puts Cu's and Ag's filled d levels too high, so such a compound's gap is typically 0.6 to 1.1 eV too narrow, and can close."], "values": {"electron_mass_mₑ": 0.14, "electron_masses_by_direction_mₑ": {"in the ab plane": 0.13, "along c": 0.15}, "electron_density_of_states_mass_mₑ": 0.13, "effective_density_of_conduction_states_at_300_K_per_cm3": 1.2e+18, "conduction_bottom_at": "Γ", "distance_to_the_next_conduction_band_eV": 3.01, "hole_mass_mₑ": 0.82, "hole_masses_by_direction_mₑ": {"in the ab plane": 0.77, "along c": 0.94}, "hole_density_of_states_mass_mₑ": 4.2, "effective_density_of_valence_states_at_300_K_per_cm3": 2.2e+20, "valence_top_at": "near k = (0, 0.2, 1)", "distance_to_the_next_valence_band_eV": 0.0}, "structure": {"cell": {"a": 3.825, "c": 20.758}, "sites": [["Ag", "3a", 0, 0, 0], ["In", "3a", 0, 0, 0.1519], ["S", "3a", 0, 0, 0.4098], ["S", "3a", 0, 0, 0.8832]], "relaxed_in": "r²SCAN", "starting_structure": "a calculated one from the Materials Project"}, "ground_state": {"method": "r²SCAN", "program": "dft", "energy_above_hull_meV_per_atom": 59, "magnetic_order": "none"}, "notes_on_the_results": {"notes": ["The remaining notes are on the crystal's structure and ground state.", "The crystal lies 59 meV per atom above another structure of this formula, a measured one (COD 1509402) in space group I-42d."]}, "run_times": {"this_property": ["r²SCAN single point with band energies, 6 runs (4 atoms, 108 k-points): from 8 s (bands at 66 k-points) to 14 s (bands at 320 k-points) on 4 vCPUs (AMD EPYC), summing to 65 s.", "BoltzTraP2, band interpolation and Boltzmann transport (4 atoms, 3 bands, 797 irreducible k-points): 46 s on 4 vCPUs (AMD EPYC).", "Together these used 7.4 vCPU-minutes."]}}